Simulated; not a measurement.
{"formula": "Mn3Si", "space_group": "Fm-3m", "property": "relaxed structure and ground state", "method": {"name": "r²SCAN0", "program": "dft", "in_general": "The crystal is relaxed with density functional theory in a plane-wave PAW code, using r²SCAN0, a hybrid of r²SCAN with a quarter of exact exchange, with spin. DFT starts from a learned potential's guess (PET-MAD or PET-OMat) where that lies near the starting structure, and from the starting structure too where the guess goes far. A few collinear magnetic orders are tried wherever a moment survives, and the relaxation keeps the starting symmetry unless such an order lowers it. All this is at 0 K, for perfectly ordered crystals, without zero-point energy, spin–orbit coupling, a Hubbard U or long-range dispersion forces. Here r²SCAN relaxes each crystal first and searches its magnetic orders. r²SCAN0 then relaxes it again on a coarser k-mesh, and its energy is corrected to the usual mesh by the change that r²SCAN shows between the two. In HSE06, where we tested it, that leaves an error of about 2 meV per atom in an insulator, and up to 20 in a metal. Where both functionals give a crystal no moments and a gap of over 0.15 eV, and r²SCAN shows that the coarser mesh displaces its structure, that is corrected in the same way."}, "notes": ["r²SCAN0 began from r²SCAN's result, and ran on a coarser k-mesh. Its energy is corrected to the usual mesh by the change that r²SCAN shows between the two, which in a metal leaves it uncertain by 5 to 20 meV per atom."], "caution": "Some of these results are doubtful; see the notes after them.", "structure": {"cell": {"a": 6.241}, "sites": [["Mn", "4a", 0, 0, 0], ["Mn", "8c", 0.25, 0.25, 0.25], ["Si", "4b", 0.5, 0.5, 0.5]], "relaxed_in": "r²SCAN0", "starting_structure": "a measured one from the Crystallography Open Database", "before_relaxation": {"space_group": "Fm-3m", "cell": {"a": 5.722}, "sites": [["Mn", "4a", 0, 0, 0], ["Mn", "8c", 0.25, 0.25, 0.25], ["Si", "4b", 0.5, 0.5, 0.5]]}}, "values": {"volume_Å3_per_atom": 15.19, "density_g_per_cm3": 5.27, "formation_energy_eV_per_atom": 0.027, "band_gap_eV": 0.0, "magnetic_order": "ferrimagnetic", "net_spin_moment_μB_per_formula_unit": 3.93, "largest_atomic_spin_moment_μB": 4.3}, "measured": ["Measured at an unlisted temperature: a = 5.722 Å (Acta Chemica Scandinavica, 1960; COD 9015794). The relaxed volume is 29.8% larger."], "notes_on_the_results": {"notes": ["Relaxed Mn₃Si: space group Fm-3m, 4 atoms in the primitive cell, 15.19 Å³ per atom, 5.27 g/cm³", "Neighbours: Mn1 has 8 Mn at 2.70 Å and 6 Si at 3.12 Å. Mn2 has 10 Mn (4 at 2.70 and 6 at 3.12 Å) and 4 Si at 2.70 Å. Si has 14 Mn (8 at 2.70 and 6 at 3.12 Å).", "Formation energy: 0.027 eV per atom, from antiferromagnetic δ-Mn (space group Im-3m, not its usual form) and Si (space group Fd-3m).", "Magnetism: ferrimagnetic, with a net moment of 3.93 μB per formula unit (μ₀M = 0.754 T). Spins are opposed in all of the Mn1–Mn2 pairs at 2.70 Å and in none of the Mn2–Mn2 pairs at 3.12 Å. The moments within atomic spheres, whose radii are about 0.4 of each atom's shortest bond and so grow with it, are Mn1 −4.30, Mn2 4.19, Si −0.12 μB. r²SCAN searched the magnetic orders from 13 collinear starts, and its best with opposed spins was then relaxed in r²SCAN0, as were parallel spins. In r²SCAN0 it lies 453 meV per Mn below them, give or take 27 on these k-meshes. In r²SCAN itself, the best order with opposed spins lies 124 meV per Mn below parallel spins.", "The d or f electrons can settle in several states. Started with a U on them, they end 207 meV per atom lower than from the usual start, before r²SCAN0 moves any atom, and that state is given. The U itself isn't in the result. In a magnetic alloy or element, r²SCAN0 has several states of the d orbitals, and one of lower symmetry may lie below this one. In our tests in HSE06 one did in four of eight such metals, by 0.04 to 0.21 eV per atom. Opposed spins can themselves lower the symmetry and reach such a state, so the difference between the two orders may be off by as much.", "r²SCAN had relaxed the crystal to 11.24 Å³ per atom.", "Band gap (r²SCAN0): none, so it is a metal."], "on_the_method": {"caveats": ["The U itself isn't in the result. In a magnetic alloy or element, r²SCAN0 has several states of the d orbitals, and one of lower symmetry may lie below this one. In our tests in HSE06 one did in four of eight such metals, by 0.04 to 0.21 eV per atom. Opposed spins can themselves lower the symmetry and reach such a state, so the difference between the two orders may be off by as much."]}}, "run_times": {"this_calculation": ["r²SCAN single point, 16 runs: from 3 s (4 atoms, 1,024 k-points, spin-polarised, light settings) to 43 s (8 atoms, 432 k-points, spin-polarised, light settings) on 4 vCPUs, summing to 4.5 min.", "r²SCAN relaxation, 4 runs (4 atoms, spin-polarised): from 7 s (1,024 k-points, 6 steps) to 19 s (1,024 k-points, 5 steps) on 4 vCPUs, summing to 56 s.", "r²SCAN relaxation, 6 runs (spin-polarised): from 4 s (4 atoms, 17×17×17 k-mesh, 2 steps) to 21 s (8 atoms, 500 k-points, 12 steps) on 16 vCPUs (AMD EPYC), summing to 51 s.", "r²SCAN single point, 5 runs (spin-polarised): from 6 s (4 atoms, 7×7×7 k-mesh) to 97 s (8 atoms, 512 k-points, light settings) on 4 vCPUs, summing to 3.1 min.", "r²SCAN0 single point, 4 runs (4 atoms, 8×8×8 k-mesh, spin-polarised): 36 s to 3.8 min each on 16 vCPUs (AMD EPYC), summing to 7.0 min.", "r²SCAN0 relaxation, 4 runs (4 atoms, spin-polarised): from 2.0 min (432 k-points, 4 steps) to 5.8 min (8×8×8 k-mesh, 11 steps) on 16 vCPUs (AMD EPYC), summing to 14 min.", "Together these used 6.4 vCPU-hours."]}}